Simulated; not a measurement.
{"series": "The resistance of the Σ99 (7 7 10)[1-10] symmetric tilt boundary in cubic conductors", "what_changes": "the conductor, and with it any crystal structure and the boundary's lowest form, such as which element lies on its plane", "about": "These values are gathered from the members' own records, and the series may have further members that aren't given here. A pair of members is compared in the methods that have both. The methods disagree on it if two put it in opposite orders, each by more than any stated margin, and it's otherwise too close to tell if one is within that margin. Signs are counted likewise. A percentage is null where the mean size is within the margin. Agreement between methods doesn't show that they're right.", "quantities": [{"quantity": "the specific resistance at 300 K, in fΩ m²", "methods_and_checks": [{"for": ["Mo (bcc)"], "about": "Landauer transmission from plane-wave DFT, in r²SCAN, PBEsol and LAK (the meta-GGA of Lebeda, Aschebrock and Kümmel), across one flat, ordered boundary that r²SCAN relaxed from potentials' proposals. The resistance leaves out the perfect crystals' ballistic one. This method missed its lab check. As a share of what measured polycrystals show for each boundary crossed, which is itself uncertain by up to twofold, the median resistance of clean coincidence boundaries was about 90% in Al, 20% in Cu and 20% in Ni. Against less certain measurements it was about 50% in Au and 80% in Mo. Aluminium's coherent twin resisted 9 times as much as in its one measurement, in each of two programs. Earlier studies by this method missed too, as real boundaries in bulk metals resisted more than the calculated ones."}, {"for": ["Ta (bcc)", "W (bcc)"], "about": "Landauer transmission from plane-wave DFT, in r²SCAN, PBEsol, LAK (the meta-GGA of Lebeda, Aschebrock and Kümmel) and PBEsol+SOC (with spin–orbit coupling), across one flat, ordered boundary that r²SCAN relaxed from potentials' proposals. The resistance leaves out the perfect crystals' ballistic one. This method missed its lab check. As a share of what measured polycrystals show for each boundary crossed, which is itself uncertain by up to twofold, the median resistance of clean coincidence boundaries was about 90% in Al, 20% in Cu and 20% in Ni. Against less certain measurements it was about 50% in Au and 80% in Mo. Aluminium's coherent twin resisted 9 times as much as in its one measurement, in each of two programs. Earlier studies by this method missed too, as real boundaries in bulk metals resisted more than the calculated ones."}], "members": [{"member": "Mo (bcc)", "note": "In the transmission's longer slab r²SCAN leaves a force of 0.14 eV/Å on a relaxed atom.", "r²SCAN": 0.75, "PBEsol": 0.724, "LAK": 0.782}, {"member": "Ta (bcc)", "note": "The bicrystal in which it was searched was distorted even in its grains' middles, so thicker grains may have another form. In the transmission's longer slab r²SCAN leaves a force of 0.13 eV/Å on a relaxed atom.", "r²SCAN": 0.648, "PBEsol": 0.616, "LAK": 0.705, "PBEsol+SOC": 0.629}, {"member": "W (bcc)", "note": "In the transmission's longer slab r²SCAN leaves a force of 0.14 eV/Å on a relaxed atom.", "r²SCAN": 1.24, "PBEsol": 1.14, "LAK": 1.48, "PBEsol+SOC": 1.37}], "agreement": {"margin": 0.02, "all methods": {"on_each_member's_sign": {"agree": 3, "disagree": 0}, "on_each_pair's_order": {"agree": 3, "disagree": 0}}, "PBEsol against r²SCAN": {"on_each_member's_sign": {"agree": 3, "disagree": 0}, "on_each_pair's_order": {"agree": 3, "disagree": 0}, "mean_difference": -0.0527, "mean_absolute_difference_as_percent_of_the_mean_size": 6.0, "mean_absolute_difference_in_changes_between_members_as_percent_of_their_mean_size": 12.5}, "LAK against r²SCAN": {"on_each_member's_sign": {"agree": 3, "disagree": 0}, "on_each_pair's_order": {"agree": 3, "disagree": 0}, "mean_difference": 0.11, "mean_absolute_difference_as_percent_of_the_mean_size": 12.5, "mean_absolute_difference_in_changes_between_members_as_percent_of_their_mean_size": 35.1}, "PBEsol+SOC against r²SCAN": {"on_each_member's_sign": {"agree": 2, "disagree": 0}, "on_each_pair's_order": {"agree": 1, "disagree": 0}, "mean_difference": 0.0555, "mean_absolute_difference_as_percent_of_the_mean_size": 7.9, "mean_absolute_difference_in_changes_between_members_as_percent_of_their_mean_size": 25.2}}}]}